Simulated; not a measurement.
{"formula": "Mg2CdZn2Te5", "space_group": "I-4m2", "property": "band gap", "method": {"name": "HSE06, without phonons or spin–orbit coupling, but for the values that name the coupling", "program": "dft", "known_error": "In our tests on 150 semiconductors to which it gave 1 to 4 eV, HSE06 missed the measured gap by 0.3 eV on average, and was up to about 1 eV too narrow in ionic ones."}, "notes": ["The change that spin–orbit coupling makes to the gap is from HSE06 made self-consistent with it.", "In our tests on 16 gaps under 4 eV, HSE06 with the coupling was 0.2 eV narrower than measured on average, and it can be 1 eV narrower in an ionic crystal."], "structure": {"cell": {"a": 4.445, "c": 31.855}, "sites": [["Mg", "4e", 0, 0, 0.1979], ["Cd", "2a", 0, 0, 0], ["Zn", "4e", 0, 0, 0.4005], ["Te", "2c", 0, 0.5, 0.25], ["Te", "4f", 0, 0.5, 0.0538], ["Te", "4f", 0, 0.5, 0.6457]], "relaxed_in": "r²SCAN+rVV10", "starting_structure": "a calculated one, made by putting other elements into a structure from the Materials Project or the Crystallography Open Database and relaxing it with the learned potential PET-OMat"}, "values": {"band_gap_eV": 2.32, "gap_type": "direct", "valence_top_at": "Γ", "conduction_bottom_at": "Γ", "least_direct_gap_eV": 2.32, "band_gap_with_spin_orbit_eV": 2.03, "least_direct_gap_with_spin_orbit_eV": 2.03}, "ground_state": {"method": "r²SCAN+rVV10", "program": "dft", "energy_above_hull_meV_per_atom": 15, "band_gap_eV": 1.9, "band_gap_with_spin_orbit_eV": 1.65, "magnetic_order": "none"}, "run_times": {"this_property": ["HSE06 single point with band energies (10 atoms, 25 k-points, bands at 1 k-point): 22 s on 16 vCPUs (AMD EPYC).", "HSE06 single point (10 atoms, 25 k-points): 21 s on 16 vCPUs (AMD EPYC).", "HSE06+SOC single point (10 atoms, 25 k-points): 2.2 min on 16 vCPUs (AMD EPYC).", "Together these used 46 vCPU-minutes."]}}